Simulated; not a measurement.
{"material": "amorphous Si₂N₂O", "defect": "O vacancy", "method": "These results are calculated by density functional theory, in the hybrid HSE06 unless a key names another functional. The film is modelled by 6 periodic cells, with no surface, which were chosen from 32 for a low energy, a wide gap and few dangling bonds. First the learned potential PET-MAD-S 1.6 quenched 1 from the melt at about 60 K/ps, with springs to keep hot anions from pairing; learned NEP potentials quenched 5 from the melt at about 4 K/ps and a chosen density, with springs against gas molecules, and the learned PET-MAD-S 1.6 annealed those. r²SCAN then aged each by keeping whichever of over 100 local disturbances lowered it, and r²SCAN+rVV10 relaxed it to zero stress. Plain r²SCAN then relaxed its atoms once more. Each site is a random O atom of a cell. The film only relaxes about the defect, and isn't melted or annealed with it. The search can move the defect by a bond or more, and to another place at each charge. Our plane-wave PAW DFT code relaxed each charge at fixed volume and spin, first in r²SCAN (500 eV) from distorted starts and from the neighbouring charges' structures, and then in HSE06 (450 eV) from the best of those, at the k-point (¼, ¼, ¼), with Γ too for the band edges. Spin–orbit coupling and zero-point motion are left out. Charged cells have Kumagai and Oba's correction, and vertical levels that of Gake et al., both in our own code, with the film's dielectric constants from perturbation theory in r²SCAN, at Γ in one to three of its cells.", "known_error": "In our tests, mostly on vacancies, H and main-group guests in oxides and nitrides, a site's thermodynamic level in HSE06 moved by 0.05 eV in VASP at the same structures (root mean square), by 0.2 in a cell four times as large, and by 0.2 with 60% more starts, which moved a mean of six sites by 0.1. Most hardly moved, and a few by 1 eV or more. Those starts moved HSE06's vertical levels by 0.4 eV, and formation energies in both HSE06 and r²SCAN by 0.2, apart from two sites in Si₃N₄. Where we compared them, HSE06's gaps of such cells lay from about 1.5 eV under measured ones (SiO₂ and AlN) to about 1 over (Nb₂O₅), so whether a level near an edge is in a real film's gap isn't settled.", "check_against_measurements": "We found no measured level of an identified defect in an amorphous nitride. In HSE06, eleven vertical levels in amorphous oxides were 0.9 eV from measured absorption, photoemission and detrapping energies (root mean square), which misses our bar of 0.6, though an absorption also has the attraction that these leave out. The error in a change was 1.2 eV, against 2.1 for predicting none. HSE06's thermodynamic levels in two silicate glasses failed against redox potentials in melts: under 80% of pairs were in order, and changes were worse than predicting none. A melt compensates each charge and these cells don't, and the errors follow the defect's charge, by about 1 eV for each unit.", "definitions": "A level is the Fermi level at which two relaxed charges are equal in energy, whatever barrier lies between them. A vertical level keeps the atoms of its first charge, and has no attraction between electron and hole. Each method's edges are its own highest filled and lowest empty levels of the same cell with nothing added. They can be tail states, and they and the film's own traps can lie on the miscoordinated atoms that a fast quench leaves. U is the level at which a charge gains an electron less that at which it loses one. It is given only at sites where every carrier is on or beside the defect, so its mean needn't be the difference of the mean levels. A carrier counts as spread if under about half of it lies in a sphere of 15 atoms' volume. So small a cell can't hold a shallow, hydrogen-like state. A state with no unpaired electron is spin-restricted. Each method has its own state of each charge, which is the lowest that it found, except that one with a spread carrier has to be 0.7 eV lower to count, and one with a carrier trapped elsewhere 0.5 eV. Charges that weren't tried can be lower, as the film itself can trap further carriers. A bond is any contact within 0.45 Å of the covalent radii's sum that no third atom bridges at over 80°. Formation energies have the Fermi level at the method's own valence edge, and exchange atoms with O₂ molecules. They leave out what the glass itself gained, where undoing the defect shows a gain. That as first relaxed is of the vacancy where it was made, with no search. An atom's spin or share is that in its Voronoi cell.", "charges_tried": ["+2", "+1", "0", "−1", "−2"], "site": "4 of 12", "place_angstrom": [8.5, 10.62, 9.13], "bonds_of_the_O_that_was_there_in_r2scan": "Si at 1.62, Si at 1.64 Å", "the_host_cells_atoms_by_number_of_bonds_in_r2scan": {"N": {"2": 1, "3": 42, "4": 1}, "O": {"2": 21, "3": 1}, "Si": {"4": 43, "5": 1}}, "structure_before_relaxing_made_from_the_r2scan_host": {"lattice_angstrom": [[10.914, -0.054, 0.13], [-0.053, 10.966, 0.241], [0.13, 0.241, 10.804]], "positions_angstrom": {"N1": [7.07, 7.89, 7.65], "N2": [8.35, 8.56, 3.06], "N3": [9.15, 5.31, 3.82], "N4": [4.66, 2.95, 1.29], "N5": [0.16, 7.31, 9.92], "N6": [0.18, 7.77, 3.77], "N7": [9.4, 1.36, 2.13], "N8": [4.72, 7.59, 9.45], "N9": [7.15, 4.11, 5.3], "N10": [1.96, 6.48, 0.44], "N11": [10.13, 6.5, 1.86], "N12": [2.48, 6.41, 8.42], "N13": [0.32, 10.53, 9.38], "N14": [7.04, 9.57, 5.29], "N15": [10.69, 0.41, 7.08], "N16": [4.58, 2.88, 9.33], "N17": [0.65, 8.8, 1.21], "N18": [1.11, 5.06, 3.79], "N19": [4.57, 0.67, 7.57], "N20": [6.7, 1.43, 5.86], "N21": [6.26, 9.37, 9.93], "N22": [10.74, 10.15, 3.73], "N23": [9.74, 8.45, 8.15], "N24": [2.72, 9.41, 2.91], "N25": [6.81, 4.29, 10.28], "N26": [9.08, 0.67, 4.9], "N27": [0.22, 2.04, 4.36], "N28": [8.83, 8.58, 10.92], "N29": [4.14, 2.86, 6.56], "N30": [2.09, 1.67, 8.58], "N31": [4.63, 4.91, 4.65], "N32": [6.81, 4.12, 2.55], "N33": [9.22, 5.74, 6.67], "N34": [9.28, 2.9, 6.58], "N35": [4.42, 7.42, 1.33], "N36": [1.86, 0.17, 0.3], "N37": [9.03, 4.03, 0.93], "N38": [4.16, 11.0, 5.42], "N39": [3.83, 0.69, 2.48], "N40": [4.1, 5.25, 10.42], "N41": [7.07, 0.14, 3.15], "N42": [5.15, 9.08, 3.41], "N43": [2.75, 3.19, 3.56], "N44": [4.99, 5.14, 7.8], "O45": [4.12, 9.87, 0.55], "O46": [9.26, 8.27, 5.68], "O47": [2.71, 5.19, 6.16], "O48": [7.08, 1.91, 0.96], "O49": [2.2, 10.32, 7.25], "O50": [0.53, 4.55, 7.42], "O51": [0.39, 3.21, 2.02], "O52": [0.66, 7.03, 6.59], "O53": [3.16, 6.91, 3.8], "O54": [2.4, 3.08, 10.89], "O55": [7.64, 10.5, 0.95], "O56": [7.62, 6.35, 1.67], "O57": [9.33, 3.99, 8.99], "O58": [6.92, 3.19, 7.84], "O59": [5.27, 2.46, 3.88], "O60": [7.24, 6.82, 5.12], "O61": [8.61, 6.26, 9.69], "O62": [4.64, 9.01, 7.33], "O63": [10.91, 2.27, 10.65], "O64": [2.31, 8.95, 9.78], "O65": [3.49, 5.1, 2.18], "Si66": [10.14, 1.57, 5.9], "Si67": [4.92, 8.69, 10.79], "Si68": [10.18, 0.81, 3.57], "Si69": [3.12, 10.66, 1.51], "Si70": [9.83, 4.28, 7.47], "Si71": [10.1, 2.67, 1.21], "Si72": [4.06, 10.4, 3.85], "Si73": [8.49, 4.71, 10.17], "Si74": [4.24, 4.56, 6.29], "Si75": [7.34, 8.14, 6.09], "Si76": [5.95, 3.99, 4.05], "Si77": [0.45, 7.12, 0.78], "Si78": [3.76, 2.05, 8.1], "Si79": [3.02, 5.13, 3.75], "Si80": [7.46, 0.29, 4.84], "Si81": [9.49, 7.61, 9.65], "Si82": [1.08, 3.31, 3.5], "Si83": [1.27, 9.93, 10.63], "Si84": [4.96, 1.43, 6.0], "Si85": [6.85, 9.4, 3.58], "Si86": [3.91, 3.59, 10.72], "Si87": [3.82, 10.33, 7.02], "Si88": [7.53, 2.85, 6.39], "Si89": [4.01, 2.37, 2.79], "Si90": [1.83, 7.37, 9.63], "Si91": [4.12, 6.09, 8.93], "Si92": [8.19, 5.49, 5.26], "Si93": [9.91, 10.19, 8.44], "Si94": [7.82, 0.76, 1.75], "Si95": [9.74, 8.76, 4.12], "Si96": [0.96, 9.08, 2.88], "Si97": [5.79, 8.5, 8.45], "Si98": [8.3, 4.97, 2.28], "Si99": [8.69, 7.56, 1.66], "Si100": [5.88, 3.93, 8.82], "Si101": [3.5, 6.02, 0.91], "Si102": [1.57, 5.78, 7.13], "Si103": [6.31, 3.32, 1.07], "Si104": [1.55, 1.88, 10.25], "Si105": [3.93, 7.98, 2.88], "Si106": [10.0, 7.32, 6.88], "Si107": [7.79, 9.88, 10.4], "Si108": [1.26, 0.34, 7.84], "Si109": [10.73, 6.05, 3.49]}}, "gap_in_hse06_ev": 4.78, "gap_in_r2scan_ev": 3.81, "levels": [{"charges": "+2/+1", "above_valence_edge_in_hse06_ev": 0.93, "below_conduction_edge_in_hse06_ev": 3.85, "above_valence_edge_in_r2scan_ev": 0.06}, {"charges": "+1/0", "above_valence_edge_in_hse06_ev": -0.04, "below_conduction_edge_in_hse06_ev": 4.82, "above_valence_edge_in_r2scan_ev": -0.57, "notes_on_hse06": ["Here it lies below the valence edge, so charge +1 is at best metastable."]}, {"charges": "0/−1", "above_valence_edge_in_hse06_ev": 3.96, "below_conduction_edge_in_hse06_ev": 0.82, "above_valence_edge_in_r2scan_ev": 3.24}, {"charges": "−1/−2", "above_valence_edge_in_hse06_ev": 3.99, "below_conduction_edge_in_hse06_ev": 0.79, "above_valence_edge_in_r2scan_ev": 3.39}, {"charges": "+2/0", "above_valence_edge_in_hse06_ev": 0.44, "below_conduction_edge_in_hse06_ev": 4.34, "above_valence_edge_in_r2scan_ev": -0.26}], "vertical_levels": [{"from_charge": "+2", "to_charge": "+1", "above_valence_edge_in_hse06_ev": 3.15, "below_conduction_edge_in_hse06_ev": 1.63}, {"from_charge": "+1", "to_charge": "0", "above_valence_edge_in_hse06_ev": 1.58, "below_conduction_edge_in_hse06_ev": 3.2}, {"from_charge": "0", "to_charge": "−1", "above_valence_edge_in_hse06_ev": 5.1, "below_conduction_edge_in_hse06_ev": -0.32, "notes_on_hse06": ["Here it lies within the conduction band."]}, {"from_charge": "−1", "to_charge": "0", "above_valence_edge_in_hse06_ev": 2.45, "below_conduction_edge_in_hse06_ev": 2.33}, {"from_charge": "−1", "to_charge": "−2", "above_valence_edge_in_hse06_ev": 5.47, "below_conduction_edge_in_hse06_ev": -0.69, "notes_on_hse06": ["Here it lies within the conduction band."]}, {"from_charge": "−2", "to_charge": "−1", "above_valence_edge_in_hse06_ev": 2.73, "below_conduction_edge_in_hse06_ev": 2.05}], "u_by_charge_in_hse06_ev": {"+1": -0.97, "0": 4.0, "−1": 0.03}, "neutral_formation_energy_as_first_relaxed_in_hse06_ev": 5.57, "neutral_formation_energy_as_first_relaxed_in_r2scan_ev": 5.71, "states_in_hse06": [{"charge": "+2", "unpaired_electrons": 0, "lowest_of_the_charges_tried_at_fermi_levels": "below 0.44 eV", "formation_energy_in_hse06_ev": 4.68, "formation_energy_in_r2scan_ev": 6.22, "correction_included_in_hse06_ev": 0.94, "new_bonds_between_anions": ["N1–N23 at 1.50 Å"], "shortest_new_or_shortened_unbridged_contacts_between_the_films_cations": ["Si93–Si107 at 2.59 Å"], "unpaired_electrons_tried_in_either_method": [0], "starts": {"HSE06": 1, "r²SCAN": 10}, "largest_force_ev_per_angstrom": 0.021, "relaxed_positions_of_atoms_that_moved_over_0.15_angstrom": {"N1": [7.58, 8.2, 7.7], "N5": [0.11, 7.44, 9.8], "N8": [4.94, 7.63, 9.39], "N15": [10.67, 0.55, 7.23], "N21": [6.43, 9.46, 9.94], "N23": [9.0, 8.14, 8.16], "O52": [0.56, 7.1, 6.81], "O55": [7.91, 10.6, 0.92], "O61": [8.52, 6.15, 9.86], "O62": [5.02, 9.08, 7.29], "Si75": [7.54, 8.21, 6.0], "Si81": [9.35, 7.49, 9.75], "Si93": [9.78, 10.69, 8.79], "Si97": [6.04, 8.6, 8.5], "Si106": [9.88, 7.18, 6.92], "Si107": [7.98, 9.9, 10.47]}}, {"charge": "+1", "unpaired_electrons": 1, "carriers": "on or beside the defect", "formation_energy_in_hse06_ev": 5.61, "formation_energy_in_r2scan_ev": 6.28, "correction_included_in_hse06_ev": 0.21, "atoms_with_most_spin": [{"atom": "Si93", "spin": 0.35, "from_where_the_vacancy_was_made_angstrom": 1.7, "bonds": "N at 1.70, N at 1.73, N at 1.77 Å"}, {"atom": "Si107", "spin": 0.26, "from_where_the_vacancy_was_made_angstrom": 1.8, "bonds": "O at 1.57, N at 1.66, N at 1.69 Å"}, {"atom": "N23", "spin": 0.11, "from_where_the_vacancy_was_made_angstrom": 2.7, "bonds": "Si at 1.73, Si at 1.75, Si at 1.75 Å"}], "other_minima": [{"uncorrected_energy_over_this_in_hse06_ev": -0.44, "unpaired_electrons": 1, "carriers": "some trapped elsewhere in the film"}], "unpaired_electrons_tried_in_either_method": [1], "starts": {"HSE06": 2, "r²SCAN": 18}, "largest_force_ev_per_angstrom": 0.023, "relaxed_positions_of_atoms_that_moved_over_0.15_angstrom": {"O55": [7.8, 10.57, 0.85]}}, {"charge": "0", "unpaired_electrons": 0, "carriers": "on or beside the defect", "lowest_of_the_charges_tried_at_fermi_levels": "above 0.44 eV and below 3.96 eV", "formation_energy_in_hse06_ev": 5.57, "formation_energy_in_r2scan_ev": 5.71, "shortest_new_or_shortened_unbridged_contacts_between_the_films_cations": ["Si93–Si107 at 2.50 Å"], "unpaired_electrons_tried_in_either_method": [0, 2], "starts": {"HSE06": 1, "r²SCAN": 20}, "largest_force_ev_per_angstrom": 0.044, "relaxed_positions_of_atoms_that_moved_over_0.15_angstrom": {"N15": [10.56, 0.42, 7.18], "O55": [7.83, 10.57, 0.81], "Si93": [9.75, 10.18, 8.61], "Si107": [7.95, 9.87, 10.3]}}, {"charge": "−1", "unpaired_electrons": 1, "carriers": "on or beside the defect", "lowest_of_the_charges_tried_at_fermi_levels": "above 3.96 eV and below 3.99 eV", "formation_energy_in_hse06_ev": 9.52, "formation_energy_in_r2scan_ev": 8.95, "correction_included_in_hse06_ev": 0.33, "shortest_new_or_shortened_unbridged_contacts_between_the_films_cations": ["Si93–Si107 at 2.46 Å"], "atoms_with_most_spin": [{"atom": "Si93", "spin": 0.49, "from_where_the_vacancy_was_made_angstrom": 1.3, "bonds": "N at 1.81, N at 1.87, N at 2.23, Si at 2.46 Å"}, {"atom": "N15", "spin": 0.15, "from_where_the_vacancy_was_made_angstrom": 3.1, "bonds": "Si at 1.64, Si at 1.65, Si at 2.23 Å"}, {"atom": "Si107", "spin": 0.12, "from_where_the_vacancy_was_made_angstrom": 1.6, "bonds": "O at 1.63, N at 1.73, N at 1.75, Si at 2.46 Å"}], "unpaired_electrons_tried_in_either_method": [1], "starts": {"HSE06": 1, "r²SCAN": 20}, "largest_force_ev_per_angstrom": 0.024, "relaxed_positions_of_atoms_that_moved_over_0.15_angstrom": {"N15": [10.8, 0.65, 7.03], "Si93": [9.58, 10.2, 8.54], "Si107": [7.96, 9.82, 10.35]}}, {"charge": "−2", "unpaired_electrons": 0, "carriers": "on or beside the defect", "lowest_of_the_charges_tried_at_fermi_levels": "above 3.99 eV", "formation_energy_in_hse06_ev": 13.52, "formation_energy_in_r2scan_ev": 12.34, "correction_included_in_hse06_ev": 1.22, "shortest_new_or_shortened_unbridged_contacts_between_the_films_cations": ["Si93–Si107 at 2.42 Å"], "unpaired_electrons_tried_in_either_method": [0], "starts": {"HSE06": 1, "r²SCAN": 17}, "largest_force_ev_per_angstrom": 0.016, "relaxed_positions_of_atoms_that_moved_over_0.15_angstrom": {"N5": [0.15, 7.16, 9.98], "N13": [0.14, 10.62, 9.27], "N15": [11.39, 1.2, 6.8], "N23": [9.65, 8.29, 8.27], "N27": [0.13, 2.2, 4.12], "N28": [8.83, 8.43, 11.03], "N30": [2.22, 1.58, 8.71], "O51": [0.41, 3.39, 1.87], "O64": [2.15, 8.98, 9.76], "Si66": [10.29, 1.77, 5.81], "Si82": [1.08, 3.39, 3.36], "Si83": [1.08, 9.98, 10.55], "Si93": [9.44, 10.18, 8.46], "Si107": [7.97, 9.79, 10.35]}}]}